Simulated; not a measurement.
{"property": "core-level binding energies and their shifts (XPS)", "surface": "amorphous SiO₂ with 4.1 OH per nm²", "species": "SiH2 (silylene), adsorbed whole. Its Si is bonded to 1 O of the surface.", "structure_from": "r²SCAN+rVV10 in our DFT code relaxed it, after a search with a learned potential. It's the lowest structure found in which the adsorbate stays whole, but the search also met a lower product of a reaction. In that functional it lies at -1.31 eV from the clean slab and the free adsorbate.", "series": ["Core levels after adsorption of SiHx on amorphous SiO₂ with 4.1 OH per nm², changing the number of H", "Core levels after adsorption of SiH2 on hydroxylated amorphous oxides, changing the oxide", "Core levels after adsorption of SiH2 on hydroxylated SiO₂, changing its form and face", "Core levels after adsorption of SiH2 on the metals, nitrides and oxides that meet in selective deposition, changing the surface"], "slab": "The slab was cut from a glass that the learned potential PET-MAD-S 1.6 quenched from the melt, and that r²SCAN+rVV10 relaxed to zero stress. Its lower part is held, and the cut bonds there are capped with H or OH. That potential chose which silanols to condense, and annealed the top, and r²SCAN+rVV10 then chose among several forms. Here its cell has 60 O, 30 Si and 14 H in all, on 1.45 nm², which makes 0.69 of the added species per nm². This is one patch of 1.5 nm² of one glass, whose sites differ from each other and from other patches'. It has strained small rings, and hollows about 5 Å deep. The clean face is metastable, as a rearranged form of a slab of 101 atoms lies about 1.6 eV lower in r²SCAN+rVV10.", "definition": "A binding energy is the energy that takes one electron out of that atom's core shell, with the other electrons relaxed and the nuclei held, as in the main line of an X-ray photoelectron spectrum (XPS). It counts from the clean face's vacuum level, with the substrate's own lines held where they are on the clean face, as spectra are aligned in practice. A measured spectrum counts from the sample's Fermi level, and so lies several eV lower, so it's the distances between the lines here, the substrate's included, that compare with one. A shift is this line less the other, so that a positive one is a higher binding energy. Its initial-state part is the change in the depth of the shell's Kohn–Sham level without a hole, and its final-state part is the rest, which is negative where the hole is better screened. Satellites, multiplets and vibrations are left out.", "method": "Plane-wave PAW DFT in VASP 6.6.1, in r²SCAN, HSE06 and PBEsol, all on that one structure, with a cutoff of 450 eV, real-space projectors, Gaussian smearing of 0.05 eV, the Γ point, and the Coulomb kernel cut off across the vacuum. The PAW files are O, Si_GW and H. Each energy is the difference of two self-consistent total energies, with and without the hole (ΔSCF). The hole is spherical and has no spin, and the rest of the core is frozen. The runs have no spin. The electron leaves the slab. Our own classical correction turns the thin slab, with a hole in every cell, into a thick solid with one hole. It treats the hole as a charge in a layered dielectric (after Komsa and Pasquarello, Phys. Rev. Lett. 110, 095505, 2013), whose permittivity is the slab's own answer to a field in r²SCAN. With a hole the bands' fillings are held, with few or no empty bands, so VASP's warnings of too few bands and of their order are expected. The energy is minimised until a step gains under 3 meV, or for at most 16 steps (twice, if those still gain over 30), in PBEsol from the ground state's orbitals, and then in each other functional from the last one's. That aims at the state which grows out of the ground state, though where the hole pulls an empty level down, electrons can drift into it. Charges are Bader's, from critic2, and count the hole's own. They're only a rough guide to a shift, since a hole makes its atom's basin swell, and the border between two atoms of one element moves easily. So a species' gain of Bader electrons overstates what the hole draws from the slab, most of all where its atom is bonded to the surface. A bond here is a distance within about 0.4 Å of the sum of two covalent radii.", "scale": "The calculation gives only differences, so each functional is made to match one measured line of each element, which no shift depends on: Si 2p3/2 at 107.1 eV in SiH4 gas (our estimate from the 107.3 eV that Ozaki et al., 2016 give for Si 2p, which we take for the doublet's centre); O 1s at 539.9 eV in H2O gas (as given by Ozaki et al., 2016).", "known_errors": "Our lab check was on OH, water and small molecules on oxides, half of them on TiO₂. r²SCAN missed 14 measured shifts between two lines of one element in one sample by 0.30 eV on average, or 11% of their mean size (HSE06 by 0.31 eV and PBEsol by 0.29 eV), and by 1.1 at most, and had the right sign in 14 of the 14 of 0.2 eV or more. It missed 4 distances between lines of unlike elements by 0.34 eV on average, or 0.16% (HSE06 by 0.26 eV and PBEsol by 0.53 eV), and by 0.5 at most. That met our own marks. It had no case like this one, with such a species on this sort of substrate, so these values' errors may be larger. On the molecules by which we chose the PAW files, r²SCAN's shifts differed on average from those of all-electron PySCF, whose whole core relaxes, by 0.18 eV for Si (7%; 6 molecules; 0.11 eV in the final-state part alone) and 0.03 eV for O (2%; 8 molecules; 0.05 eV in the final-state part alone). In tests on a few insulators and semiconductors, a line moved by 0.03 eV on average and 0.16 at most with the holes twice as far apart, at the same coverage (21 holes, in PBEsol); by 0.03 eV on average and 0.10 at most with a thicker slab (9 holes, in PBEsol); by 0.01 eV on average and 0.08 at most with a finer k-mesh (15 holes, in PBEsol); by 0.03 eV on average and 0.13 at most with a cutoff of 600 eV and exact projectors (9 holes, in r²SCAN). Between our thin slabs of one compound, the distance of the substrate's own lines from each other varies by up to about 0.4 eV (0.7 in SrTiO₃). No shift of a surface species from a free molecule was checked against measurements, and such a one also has the error of the face's vacuum level. The lines are for this coverage, and include the field of the species in the other cells. In three PBEsol tests outside metals, a quarter of the coverage moved a line by 0.14 to 0.37 eV, or 14 to 27% of the species' change to the vacuum level. A line also depends on its structure: bonds 0.02 Å shorter moved one molecule's Hf 4f by 0.22 eV.", "substrate": {"about": "Its own lines are of a hole on one atom near the clean slab's middle, which is only 5 Å under its outermost atoms, moved by their initial-state shifts to the mean of that element's atoms there.", "binding_energy_eV": {"Si 2p3/2": {"r²SCAN": 108.86, "HSE06": 108.91, "PBEsol": 108.59}, "O 1s": {"r²SCAN": 538.2, "HSE06": 538.17, "PBEsol": 538.16}}, "standard_deviation_of_those_atoms'_levels_in_r²SCAN_eV": {"Si": 0.18, "O": 0.16}, "electronic_permittivity_in_the_slab's_middle_in_r²SCAN": 2.3, "change_of_the_vacuum_level_from_the_clean_face's_in_r²SCAN_eV": 0.32}, "lines": [{"line": "Si 2p3/2", "atom": "Si1", "which_is": "Si in SiH2, bonded to 2 H, and to O of the surface", "atoms_like_it_with_itself": 1, "bond_lengths_ang": {"H": [1.51, 1.51], "surface O": [1.99]}, "height_over_the_clean_face's_outermost_heavy_atom_ang": -0.3, "binding_energy_eV": {"r²SCAN": 106.16, "HSE06": 106.2, "PBEsol": 106.19}, "shifts": [{"from": "the substrate's own line", "eV": {"r²SCAN": -2.7, "HSE06": -2.71, "PBEsol": -2.39}, "initial-state_part_in_r²SCAN_eV": -2.49, "final-state_part_in_r²SCAN_eV": -0.21}, {"from": "free SiH2's Si bonded to 2 H", "eV": {"r²SCAN": -2.13, "HSE06": -2.1, "PBEsol": -2.23}, "initial-state_part_in_r²SCAN_eV": -0.61, "final-state_part_in_r²SCAN_eV": -1.52}], "in_r²SCAN": {"bader_charge_without_and_with_the_hole_e": [1.45, 1.24], "species'_gain_of_bader_electrons_with_the_hole": 0.31, "correction_for_the_hole's_images_already_included_eV": 2.31}}, {"line": "O 1s", "atom": "O2", "which_is": "surface O bonded to H and Si, and to Si of the species", "atoms_like_it_with_itself": 1, "bond_lengths_ang": {"H": [0.96], "Si": [1.68], "species Si": [1.99]}, "height_over_the_clean_face's_outermost_heavy_atom_ang": -0.5, "binding_energy_eV": {"r²SCAN": 540.29, "HSE06": 540.23, "PBEsol": 540.21}, "shifts": [{"from": "the substrate's own line", "eV": {"r²SCAN": 2.08, "HSE06": 2.06, "PBEsol": 2.05}, "initial-state_part_in_r²SCAN_eV": 1.74, "final-state_part_in_r²SCAN_eV": 0.34}], "in_r²SCAN": {"bader_charge_without_and_with_the_hole_e": [-1.53, -0.91], "correction_for_the_hole's_images_already_included_eV": 2.27}}], "agreement_of_the_functionals": {"shifts_whose_sign_they_agree_on": 3, "shifts_whose_sign_they_disagree_on": 0, "their_mean_span": "0.16 eV, or 7% of the shifts' mean size"}, "clean_face's_top_atoms'_binding_energies_in_r²SCAN_eV": ["O bonded to H and Si, 0.0 Å deep: 537.80", "O bonded to H and Si, 0.4 Å deep: 538.92", "Si bonded to 4 O, 1.7 Å deep: 108.88", "O bonded to 2 Si, 2.8 Å deep: 538.15"], "structure": {"about": "In Å, with z along the outward normal. The atoms with lines are numbered, and the rest of the species and the slab's nearest atoms follow.", "cell_ang": [[12.048, 0.0, 0.0], [-0.184, 12.041, 0.0], [0.0, 0.0, 22.0]], "atoms": ["Si1 0.00 0.00 0.00", "O2 -1.35 -1.44 -0.21", "H 1.00 -0.75 -0.85", "H 0.39 -0.62 1.32", "H -1.18 -2.17 0.40", "Si -2.36 -1.72 -1.53", "H -0.96 2.06 -0.14", "O -1.91 -0.57 -2.55", "O -2.05 -3.24 -2.03", "O -3.87 -1.45 -1.10", "O 1.37 -0.50 -3.73", "O 2.37 -2.84 -2.67", "O -1.53 2.89 -0.09", "Si 1.44 -2.13 -3.79", "O -0.06 -2.67 -3.55"]}, "run_times": ["the ground state of a slab in VASP, in PBEsol and then r²SCAN and then HSE06, with its answer to a field (104 atoms): 944 s on 16 vCPUs (Intel Xeon).", "a core hole of a slab in VASP, in PBEsol and then r²SCAN and then HSE06, 2 runs (104 atoms): 440 to 583 s each on 16 vCPUs (AMD EPYC)."]}